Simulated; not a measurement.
{"material": "amorphous Hf₅₀Al₂₅La₂₅ oxynitride with 11% N", "nominal_atomic_percent": {"Al": 9.4, "Hf": 18.81, "La": 9.4, "N": 6.86, "O": 55.53}, "how_its_cells_were_made": "The learned potential PET-MAD-S 1.6 cooled 6 melts of about 101 atoms (starting temperature 4200 to 4500 K) at 92 to 99 K/ps, with its pressure corrected to DFT's, to 45% of their starting temperature, and then to 300 K in a few ps. VASP, in r²SCAN+rVV10 without spin, then relaxed each glass's atoms and volume at 0 K. Springs kept the hot anions from pairing. So fast a quench leaves more disorder than a real glass has, and the composition may really crystallise or unmix.", "cell": "Number 3 of 6. One cell's values scatter about the glass's.", "atoms_in_the_cell": {"Al": 9, "Hf": 19, "La": 10, "N": 7, "O": 56}, "structure": {"method": "A learned potential's quench, last relaxed in r²SCAN+rVV10 by our DFT code.", "cubic_cell_side_angstrom": 11.063, "positions_angstrom": {"Al": [[6.34, 6.58, 8.5], [2.33, 0.65, 3.97], [10.85, 5.92, 7.99], [7.32, 0.7, 3.84], [8.39, 6.01, 6.29], [9.09, 2.12, 9.88], [0.11, 0.37, 0.05], [6.16, 9.53, 2.7], [10.43, 1.21, 3.15]], "Hf": [[6.28, 0.93, 0.34], [4.65, 9.53, 8.21], [4.1, 1.86, 9.11], [5.65, 8.3, 0.0], [10.22, 8.95, 7.82], [1.89, 9.15, 6.15], [1.25, 0.8, 8.37], [8.99, 5.72, 10.03], [1.58, 4.29, 9.51], [1.37, 2.65, 5.85], [7.65, 10.74, 8.3], [9.3, 9.22, 4.83], [9.2, 3.72, 4.38], [3.17, 10.36, 0.67], [4.68, 0.95, 6.16], [10.88, 5.43, 1.86], [6.23, 8.42, 5.67], [8.28, 3.04, 1.56], [0.57, 6.32, 5.0]], "La": [[8.97, 8.78, 0.11], [7.78, 6.74, 2.96], [6.86, 3.4, 7.73], [3.65, 5.7, 6.74], [2.0, 2.68, 1.54], [3.65, 6.68, 2.95], [4.9, 4.62, 10.99], [0.67, 9.07, 2.65], [2.06, 7.78, 9.74], [5.23, 3.42, 3.67]], "N": [[9.46, 6.34, 0.83], [3.33, 1.84, 4.94], [8.67, 1.86, 3.37], [11.04, 8.38, 5.82], [10.2, 7.3, 9.03], [8.05, 7.52, 5.33], [1.87, 2.74, 8.02]], "O": [[10.7, 1.41, 9.73], [10.13, 3.63, 2.32], [1.77, 0.3, 10.5], [6.25, 2.72, 1.42], [4.62, 9.95, 6.05], [9.29, 10.05, 9.25], [4.6, 5.34, 4.58], [7.28, 6.93, 10.17], [3.12, 8.33, 7.6], [10.88, 9.81, 0.57], [5.11, 6.69, 1.06], [5.7, 0.42, 8.07], [1.52, 5.87, 8.01], [3.08, 3.09, 10.42], [6.63, 9.12, 7.6], [8.56, 3.73, 10.55], [4.81, 9.51, 1.51], [0.94, 1.8, 3.83], [7.33, 10.01, 4.26], [6.27, 1.48, 5.06], [2.93, 5.69, 10.09], [1.66, 4.67, 5.42], [0.89, 4.46, 0.44], [5.15, 7.69, 9.18], [2.69, 0.46, 2.25], [10.57, 4.59, 9.09], [5.46, 5.03, 8.69], [5.57, 8.15, 3.74], [7.15, 8.59, 1.54], [10.17, 5.78, 6.41], [8.33, 1.32, 0.24], [2.15, 10.02, 4.37], [7.92, 5.76, 7.99], [6.75, 10.16, 10.28], [9.59, 8.25, 3.04], [10.3, 10.66, 3.81], [2.4, 7.34, 5.24], [2.27, 8.55, 1.01], [0.95, 9.65, 8.16], [1.04, 0.6, 6.43], [4.37, 0.77, 10.92], [4.7, 2.7, 7.29], [5.89, 2.48, 9.86], [10.46, 2.97, 5.63], [11.01, 1.29, 1.48], [7.55, 4.42, 2.86], [10.02, 5.56, 3.86], [6.42, 0.25, 2.34], [8.27, 1.64, 8.42], [3.26, 0.24, 8.1], [7.8, 4.45, 5.62], [8.88, 10.12, 6.7], [3.69, 4.26, 2.11], [1.14, 6.58, 2.96], [5.69, 6.86, 6.74], [3.89, 9.38, 10.11]]}}, "density": {"method": "The volume that VASP's r²SCAN+rVV10 gave after the learned potential's quench.", "known_error": "It was 4% from the measured density (root mean square) in 45 oxide glasses and dense films.", "g_per_cm3": 7.38}, "thermal_conductivity": {"method": "Calculated by the harmonic theory of Allen and Feldman, in r²SCAN+rVV10 without spin, by our plane-wave PAW DFT code. That relaxed the cell's atoms again at its volume, to 0.003 eV/Å, and found its force constants by perturbation theory, at 500 eV and Γ. They were interpolated to 4×4×4 wavevectors, with the long-ranged forces of the Born charges. A mode's diffusivity sums its couplings to the others by the heat flux, and we gave that sum's delta function a Gaussian's standard deviation of 1.1 meV, which is four spacings of the lower half of the modes. The modes have Bose–Einstein statistics, and the structure is frozen at every temperature. Anharmonicity, the long free paths of sound waves, any electrons' heat and a film's interfaces are left out.", "known_error": "It usually reads low, and it failed its check on films. For about 55 bulk oxide glasses at room temperature, it gave a median 0.8 of the measured value, and 0.65 to 1.1 for eight in ten. About a quarter of those were measured as diffusivities, which we multiplied by our own heat capacities. For 19 oxide and nitride films the median was 0.8 too, but that range was 0.5 to 1.6, and it predicted the changes between one laboratory's films no better than assuming none. In–Zn and In–Ga–Zn oxides read 0.45 to 0.75, and no oxide of Hf or Zr could be checked. Other temperatures are nearly unchecked, and the cold values can be much lower still, as Si₃N₄'s was at 100 K.", "at_300_k_w_per_m_k": 0.797, "along_x_y_and_z_at_300_k_w_per_m_k": [0.769, 0.767, 0.854], "by_temperature_w_per_m_k": {"100 K": 0.39, "150 K": 0.539, "200 K": 0.653, "250 K": 0.737, "300 K": 0.797, "400 K": 0.872, "500 K": 0.913, "600 K": 0.938}}, "dielectric_response": {"method": "Perturbation theory in r²SCAN+rVV10 by our DFT code, on a shifted 2×2×2 mesh, with the ions' part from the harmonic modes at Γ. One soft mode can dominate that part in a cell.", "known_error": "These weren't themselves checked against measurements. In 356 oxide cells both constants were a median 2% above those of a method in VASP, whose static constant erred by about 25% against measured oxides. That one was 1.6 to 1.8 times too high for five of nine films with much La or Zr, and only 0.4 to 0.6 of the four highest measured constants, those of Nb₂O₅, SrTa₂O₆, LaLuO₃ and a bismuth borate.", "electronic_dielectric_constant": 4.26, "static_dielectric_constant": 21.7, "mean_born_charges_e": {"Al": 2.87, "Hf": 4.72, "La": 4.16, "N": -2.87, "O": -2.45}}, "run_times": ["r²SCAN+rVV10 relaxation, perturbation theory with a field and Allen–Feldman sums in our DFT code (101 atoms): 1,179 s on 16 vCPUs (Intel Xeon)."]}